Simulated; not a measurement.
{"series": "A molecule breaks one of a surface atom's bonds (the etchant: H₂O; the proton's relay: none; the surface: Si(100)-(2×1), with one OH and one H on each dimer, and every OH on the same side of the row; the site: 1; the atom's end groups: (OH); the atom's bonds to the solid: 3; the kind of bond: one to the solid)", "what_changes": "the bond", "about": "These values are gathered from the members' own records, and the series may have further members that aren't given here. A pair of members is compared in the methods that have both. The methods disagree on it if two put it in opposite orders, each by more than any stated margin, and it's otherwise too close to tell if one is within that margin. Signs are counted likewise. A percentage is null where the mean size is within the margin. Agreement between methods doesn't show that they're right.", "quantities": [{"quantity": "the barrier from the lowest earlier minimum on the surface to the saddle, in eV", "methods_and_checks": ["Plane-wave PAW DFT on slabs in the DFT code, with no zero-point terms. A learned potential proposed the structures, r²SCAN+rVV10 converged them, and any other method is a single point on those. Where 17 saddles from the same search were set against experiments, mostly for small molecules on silicon and metals, r²SCAN+rVV10's energy from the gas was off by 0.38 eV on average (70% of their mean size), and too low in 16. Against seven measured activation energies of eliminations from silanes, halodisilanes and germanes in the gas, r²SCAN+rVV10 with zero-point terms was off by 0.18 eV on average (8%), and missed our mark on the changes between like reactions (0.28 eV off, or about 100% of their mean size). On those molecules ωB97M-V (7%) and CCSD(T) (5%) met our marks. The highest step of one atom's removal didn't predict the measured activation energies of eight whole etches of Si and SiO₂, and missed our mark. Three of those, all by halogens or their atoms, had a stage for which no path to a stable product was found, and the other five were off by 0.8 eV on average (about 80%). RPBE has no dispersion term, so can put a state that dispersion binds, as it does a large adsorbed molecule, far too high. The methods' agreement is therefore also counted without it. A value “on a cluster” is a hybrid's on the slab, corrected to the named method on a cluster that is cut from it, and so isn't independent of that hybrid's."], "members": [{"member": "to *Si (a back bond)", "r²SCAN+rVV10": 1.61, "CCSD(T) on a cluster": 1.77, "HSE06-D3(BJ)": 1.65, "rev-vdW-DF2": 1.59, "RPBE": 1.75, "ωB97M-V": 1.65}, {"member": "to *SiH (a dimer bond)", "r²SCAN+rVV10": 1.45, "CCSD(T) on a cluster": 1.62, "HSE06-D3(BJ)": 1.48, "rev-vdW-DF2": 1.42, "RPBE": 1.72, "ωB97M-V": 1.52}], "agreement": {"margin": 0.03, "all methods but CCSD(T) on a cluster and RPBE": {"on_each_member's_sign": {"agree": 2, "disagree": 0}, "on_each_pair's_order": {"agree": 1, "disagree": 0}}, "all methods": {"on_each_member's_sign": {"agree": 2, "disagree": 0}, "on_each_pair's_order": {"agree": 0, "disagree": 0, "too_close_to_tell": 1}}, "HSE06-D3(BJ) against r²SCAN+rVV10": {"on_each_member's_sign": {"agree": 2, "disagree": 0}, "on_each_pair's_order": {"agree": 1, "disagree": 0}, "mean_difference": 0.035, "mean_absolute_difference_as_percent_of_the_mean_size": 2.3, "mean_absolute_difference_in_changes_between_members_as_percent_of_their_mean_size": 6.2}, "rev-vdW-DF2 against r²SCAN+rVV10": {"on_each_member's_sign": {"agree": 2, "disagree": 0}, "on_each_pair's_order": {"agree": 1, "disagree": 0}, "mean_difference": -0.025, "mean_absolute_difference_as_percent_of_the_mean_size": 1.6, "mean_absolute_difference_in_changes_between_members_as_percent_of_their_mean_size": 6.2}, "ωB97M-V against r²SCAN+rVV10": {"on_each_member's_sign": {"agree": 2, "disagree": 0}, "on_each_pair's_order": {"agree": 1, "disagree": 0}, "mean_difference": 0.055, "mean_absolute_difference_as_percent_of_the_mean_size": 3.6, "mean_absolute_difference_in_changes_between_members_as_percent_of_their_mean_size": 18.8}, "CCSD(T) on a cluster against r²SCAN+rVV10": {"on_each_member's_sign": {"agree": 2, "disagree": 0}, "on_each_pair's_order": {"agree": 1, "disagree": 0}, "mean_difference": 0.165, "mean_absolute_difference_as_percent_of_the_mean_size": 10.8, "mean_absolute_difference_in_changes_between_members_as_percent_of_their_mean_size": 6.3}, "RPBE against r²SCAN+rVV10": {"on_each_member's_sign": {"agree": 2, "disagree": 0}, "on_each_pair's_order": {"agree": 0, "disagree": 0, "too_close_to_tell": 1}, "mean_difference": 0.205, "mean_absolute_difference_as_percent_of_the_mean_size": 13.4, "mean_absolute_difference_in_changes_between_members_as_percent_of_their_mean_size": 81.2}}}, {"quantity": "the largest rise on the whole way from the reactants to the products, any desorption included, in eV", "methods_and_checks": ["Plane-wave PAW DFT on slabs in the DFT code, with no zero-point terms. A learned potential proposed the structures, r²SCAN+rVV10 converged them, and any other method is a single point on those. Where 17 saddles from the same search were set against experiments, mostly for small molecules on silicon and metals, r²SCAN+rVV10's energy from the gas was off by 0.38 eV on average (70% of their mean size), and too low in 16. Against seven measured activation energies of eliminations from silanes, halodisilanes and germanes in the gas, r²SCAN+rVV10 with zero-point terms was off by 0.18 eV on average (8%), and missed our mark on the changes between like reactions (0.28 eV off, or about 100% of their mean size). On those molecules ωB97M-V (7%) and CCSD(T) (5%) met our marks. The highest step of one atom's removal didn't predict the measured activation energies of eight whole etches of Si and SiO₂, and missed our mark. Three of those, all by halogens or their atoms, had a stage for which no path to a stable product was found, and the other five were off by 0.8 eV on average (about 80%). RPBE has no dispersion term, so can put a state that dispersion binds, as it does a large adsorbed molecule, far too high. The methods' agreement is therefore also counted without it. A value “on a cluster” is a hybrid's on the slab, corrected to the named method on a cluster that is cut from it, and so isn't independent of that hybrid's."], "members": [{"member": "to *Si (a back bond)", "r²SCAN+rVV10": 1.61, "CCSD(T) on a cluster": 1.77, "HSE06-D3(BJ)": 1.65, "rev-vdW-DF2": 1.59, "RPBE": 1.75, "ωB97M-V": 1.65}, {"member": "to *SiH (a dimer bond)", "r²SCAN+rVV10": 1.45, "CCSD(T) on a cluster": 1.62, "HSE06-D3(BJ)": 1.48, "rev-vdW-DF2": 1.42, "RPBE": 1.72, "ωB97M-V": 1.52}], "agreement": {"margin": 0.03, "all methods but CCSD(T) on a cluster and RPBE": {"on_each_member's_sign": {"agree": 2, "disagree": 0}, "on_each_pair's_order": {"agree": 1, "disagree": 0}}, "all methods": {"on_each_member's_sign": {"agree": 2, "disagree": 0}, "on_each_pair's_order": {"agree": 0, "disagree": 0, "too_close_to_tell": 1}}, "HSE06-D3(BJ) against r²SCAN+rVV10": {"on_each_member's_sign": {"agree": 2, "disagree": 0}, "on_each_pair's_order": {"agree": 1, "disagree": 0}, "mean_difference": 0.035, "mean_absolute_difference_as_percent_of_the_mean_size": 2.3, "mean_absolute_difference_in_changes_between_members_as_percent_of_their_mean_size": 6.2}, "rev-vdW-DF2 against r²SCAN+rVV10": {"on_each_member's_sign": {"agree": 2, "disagree": 0}, "on_each_pair's_order": {"agree": 1, "disagree": 0}, "mean_difference": -0.025, "mean_absolute_difference_as_percent_of_the_mean_size": 1.6, "mean_absolute_difference_in_changes_between_members_as_percent_of_their_mean_size": 6.2}, "ωB97M-V against r²SCAN+rVV10": {"on_each_member's_sign": {"agree": 2, "disagree": 0}, "on_each_pair's_order": {"agree": 1, "disagree": 0}, "mean_difference": 0.055, "mean_absolute_difference_as_percent_of_the_mean_size": 3.6, "mean_absolute_difference_in_changes_between_members_as_percent_of_their_mean_size": 18.8}, "CCSD(T) on a cluster against r²SCAN+rVV10": {"on_each_member's_sign": {"agree": 2, "disagree": 0}, "on_each_pair's_order": {"agree": 1, "disagree": 0}, "mean_difference": 0.165, "mean_absolute_difference_as_percent_of_the_mean_size": 10.8, "mean_absolute_difference_in_changes_between_members_as_percent_of_their_mean_size": 6.3}, "RPBE against r²SCAN+rVV10": {"on_each_member's_sign": {"agree": 2, "disagree": 0}, "on_each_pair's_order": {"agree": 0, "disagree": 0, "too_close_to_tell": 1}, "mean_difference": 0.205, "mean_absolute_difference_as_percent_of_the_mean_size": 13.4, "mean_absolute_difference_in_changes_between_members_as_percent_of_their_mean_size": 81.2}}}, {"quantity": "the saddle's energy from the gas, in eV", "methods_and_checks": ["Plane-wave PAW DFT on slabs in the DFT code, with no zero-point terms. A learned potential proposed the structures, r²SCAN+rVV10 converged them, and any other method is a single point on those. Where 17 saddles from the same search were set against experiments, mostly for small molecules on silicon and metals, r²SCAN+rVV10's energy from the gas was off by 0.38 eV on average (70% of their mean size), and too low in 16. Against seven measured activation energies of eliminations from silanes, halodisilanes and germanes in the gas, r²SCAN+rVV10 with zero-point terms was off by 0.18 eV on average (8%), and missed our mark on the changes between like reactions (0.28 eV off, or about 100% of their mean size). On those molecules ωB97M-V (7%) and CCSD(T) (5%) met our marks. The highest step of one atom's removal didn't predict the measured activation energies of eight whole etches of Si and SiO₂, and missed our mark. Three of those, all by halogens or their atoms, had a stage for which no path to a stable product was found, and the other five were off by 0.8 eV on average (about 80%). RPBE has no dispersion term, so can put a state that dispersion binds, as it does a large adsorbed molecule, far too high. The methods' agreement is therefore also counted without it. A value “on a cluster” is a hybrid's on the slab, corrected to the named method on a cluster that is cut from it, and so isn't independent of that hybrid's."], "members": [{"member": "to *Si (a back bond)", "r²SCAN+rVV10": 0.91, "CCSD(T) on a cluster": 1.15, "HSE06-D3(BJ)": 0.99, "rev-vdW-DF2": 0.94, "RPBE": 1.47, "ωB97M-V": 1.01}, {"member": "to *SiH (a dimer bond)", "r²SCAN+rVV10": 0.79, "CCSD(T) on a cluster": 1.02, "HSE06-D3(BJ)": 0.85, "rev-vdW-DF2": 0.8, "RPBE": 1.41, "ωB97M-V": 0.91}], "agreement": {"margin": 0.03, "all methods but CCSD(T) on a cluster and RPBE": {"on_each_member's_sign": {"agree": 2, "disagree": 0}, "on_each_pair's_order": {"agree": 1, "disagree": 0}}, "all methods": {"on_each_member's_sign": {"agree": 2, "disagree": 0}, "on_each_pair's_order": {"agree": 1, "disagree": 0}}, "HSE06-D3(BJ) against r²SCAN+rVV10": {"on_each_member's_sign": {"agree": 2, "disagree": 0}, "on_each_pair's_order": {"agree": 1, "disagree": 0}, "mean_difference": 0.07, "mean_absolute_difference_as_percent_of_the_mean_size": 8.2, "mean_absolute_difference_in_changes_between_members_as_percent_of_their_mean_size": 16.7}, "rev-vdW-DF2 against r²SCAN+rVV10": {"on_each_member's_sign": {"agree": 2, "disagree": 0}, "on_each_pair's_order": {"agree": 1, "disagree": 0}, "mean_difference": 0.02, "mean_absolute_difference_as_percent_of_the_mean_size": 2.4, "mean_absolute_difference_in_changes_between_members_as_percent_of_their_mean_size": 16.7}, "ωB97M-V against r²SCAN+rVV10": {"on_each_member's_sign": {"agree": 2, "disagree": 0}, "on_each_pair's_order": {"agree": 1, "disagree": 0}, "mean_difference": 0.11, "mean_absolute_difference_as_percent_of_the_mean_size": 12.9, "mean_absolute_difference_in_changes_between_members_as_percent_of_their_mean_size": 16.7}, "CCSD(T) on a cluster against r²SCAN+rVV10": {"on_each_member's_sign": {"agree": 2, "disagree": 0}, "on_each_pair's_order": {"agree": 1, "disagree": 0}, "mean_difference": 0.235, "mean_absolute_difference_as_percent_of_the_mean_size": 27.6, "mean_absolute_difference_in_changes_between_members_as_percent_of_their_mean_size": 8.3}, "RPBE against r²SCAN+rVV10": {"on_each_member's_sign": {"agree": 2, "disagree": 0}, "on_each_pair's_order": {"agree": 1, "disagree": 0}, "mean_difference": 0.59, "mean_absolute_difference_as_percent_of_the_mean_size": 69.4, "mean_absolute_difference_in_changes_between_members_as_percent_of_their_mean_size": 50.0}}}, {"quantity": "the adsorption energy, in eV", "methods_and_checks": ["Plane-wave PAW DFT on slabs in the DFT code, with no zero-point terms. A learned potential proposed the structures, r²SCAN+rVV10 converged them, and any other method is a single point on those. Where 17 saddles from the same search were set against experiments, mostly for small molecules on silicon and metals, r²SCAN+rVV10's energy from the gas was off by 0.38 eV on average (70% of their mean size), and too low in 16. Against seven measured activation energies of eliminations from silanes, halodisilanes and germanes in the gas, r²SCAN+rVV10 with zero-point terms was off by 0.18 eV on average (8%), and missed our mark on the changes between like reactions (0.28 eV off, or about 100% of their mean size). On those molecules ωB97M-V (7%) and CCSD(T) (5%) met our marks. The highest step of one atom's removal didn't predict the measured activation energies of eight whole etches of Si and SiO₂, and missed our mark. Three of those, all by halogens or their atoms, had a stage for which no path to a stable product was found, and the other five were off by 0.8 eV on average (about 80%). RPBE has no dispersion term, so can put a state that dispersion binds, as it does a large adsorbed molecule, far too high. The methods' agreement is therefore also counted without it. A value “on a cluster” is a hybrid's on the slab, corrected to the named method on a cluster that is cut from it, and so isn't independent of that hybrid's."], "members": [{"member": "to *Si (a back bond)", "r²SCAN+rVV10": -0.7, "CCSD(T) on a cluster": -0.62, "HSE06-D3(BJ)": -0.66, "rev-vdW-DF2": -0.65, "RPBE": -0.28, "ωB97M-V": -0.63}, {"member": "to *SiH (a dimer bond)", "r²SCAN+rVV10": -0.66, "CCSD(T) on a cluster": -0.6, "HSE06-D3(BJ)": -0.63, "rev-vdW-DF2": -0.62, "RPBE": -0.31, "ωB97M-V": -0.61}], "agreement": {"margin": 0.03, "all methods but CCSD(T) on a cluster and RPBE": {"on_each_member's_sign": {"agree": 2, "disagree": 0}, "on_each_pair's_order": {"agree": 0, "disagree": 0, "too_close_to_tell": 1}}, "all methods": {"on_each_member's_sign": {"agree": 2, "disagree": 0}, "on_each_pair's_order": {"agree": 0, "disagree": 0, "too_close_to_tell": 1}}, "HSE06-D3(BJ) against r²SCAN+rVV10": {"on_each_member's_sign": {"agree": 2, "disagree": 0}, "on_each_pair's_order": {"agree": 0, "disagree": 0, "too_close_to_tell": 1}, "mean_difference": 0.035, "mean_absolute_difference_as_percent_of_the_mean_size": 5.1, "mean_absolute_difference_in_changes_between_members_as_percent_of_their_mean_size": 25.0}, "rev-vdW-DF2 against r²SCAN+rVV10": {"on_each_member's_sign": {"agree": 2, "disagree": 0}, "on_each_pair's_order": {"agree": 0, "disagree": 0, "too_close_to_tell": 1}, "mean_difference": 0.045, "mean_absolute_difference_as_percent_of_the_mean_size": 6.6, "mean_absolute_difference_in_changes_between_members_as_percent_of_their_mean_size": 25.0}, "ωB97M-V against r²SCAN+rVV10": {"on_each_member's_sign": {"agree": 2, "disagree": 0}, "on_each_pair's_order": {"agree": 0, "disagree": 0, "too_close_to_tell": 1}, "mean_difference": 0.06, "mean_absolute_difference_as_percent_of_the_mean_size": 8.8, "mean_absolute_difference_in_changes_between_members_as_percent_of_their_mean_size": 50.0}, "CCSD(T) on a cluster against r²SCAN+rVV10": {"on_each_member's_sign": {"agree": 2, "disagree": 0}, "on_each_pair's_order": {"agree": 0, "disagree": 0, "too_close_to_tell": 1}, "mean_difference": 0.07, "mean_absolute_difference_as_percent_of_the_mean_size": 10.3, "mean_absolute_difference_in_changes_between_members_as_percent_of_their_mean_size": 50.0}, "RPBE against r²SCAN+rVV10": {"on_each_member's_sign": {"agree": 2, "disagree": 0}, "on_each_pair's_order": {"agree": 0, "disagree": 0, "too_close_to_tell": 1}, "mean_difference": 0.385, "mean_absolute_difference_as_percent_of_the_mean_size": 56.6, "mean_absolute_difference_in_changes_between_members_as_percent_of_their_mean_size": 175.0}}}, {"quantity": "the reaction energy, in eV", "methods_and_checks": ["Plane-wave PAW DFT on slabs in the DFT code, with no zero-point terms. A learned potential proposed the structures, r²SCAN+rVV10 converged them, and any other method is a single point on those. Where 17 saddles from the same search were set against experiments, mostly for small molecules on silicon and metals, r²SCAN+rVV10's energy from the gas was off by 0.38 eV on average (70% of their mean size), and too low in 16. Against seven measured activation energies of eliminations from silanes, halodisilanes and germanes in the gas, r²SCAN+rVV10 with zero-point terms was off by 0.18 eV on average (8%), and missed our mark on the changes between like reactions (0.28 eV off, or about 100% of their mean size). On those molecules ωB97M-V (7%) and CCSD(T) (5%) met our marks. The highest step of one atom's removal didn't predict the measured activation energies of eight whole etches of Si and SiO₂, and missed our mark. Three of those, all by halogens or their atoms, had a stage for which no path to a stable product was found, and the other five were off by 0.8 eV on average (about 80%). RPBE has no dispersion term, so can put a state that dispersion binds, as it does a large adsorbed molecule, far too high. The methods' agreement is therefore also counted without it. A value “on a cluster” is a hybrid's on the slab, corrected to the named method on a cluster that is cut from it, and so isn't independent of that hybrid's."], "members": [{"member": "to *Si (a back bond)", "r²SCAN+rVV10": -0.61, "CCSD(T) on a cluster": -0.53, "HSE06-D3(BJ)": -0.4, "rev-vdW-DF2": -0.5, "RPBE": 0.08, "ωB97M-V": -0.63}, {"member": "to *SiH (a dimer bond)", "r²SCAN+rVV10": -1.04, "CCSD(T) on a cluster": -1.03, "HSE06-D3(BJ)": -0.88, "rev-vdW-DF2": -0.89, "RPBE": -0.29, "ωB97M-V": -1.09}], "agreement": {"margin": 0.03, "all methods but CCSD(T) on a cluster and RPBE": {"on_each_member's_sign": {"agree": 2, "disagree": 0}, "on_each_pair's_order": {"agree": 1, "disagree": 0}}, "all methods": {"on_each_member's_sign": {"agree": 1, "disagree": 1}, "on_each_pair's_order": {"agree": 1, "disagree": 0}}, "HSE06-D3(BJ) against r²SCAN+rVV10": {"on_each_member's_sign": {"agree": 2, "disagree": 0}, "on_each_pair's_order": {"agree": 1, "disagree": 0}, "mean_difference": 0.185, "mean_absolute_difference_as_percent_of_the_mean_size": 22.4, "mean_absolute_difference_in_changes_between_members_as_percent_of_their_mean_size": 11.6}, "rev-vdW-DF2 against r²SCAN+rVV10": {"on_each_member's_sign": {"agree": 2, "disagree": 0}, "on_each_pair's_order": {"agree": 1, "disagree": 0}, "mean_difference": 0.13, "mean_absolute_difference_as_percent_of_the_mean_size": 15.8, "mean_absolute_difference_in_changes_between_members_as_percent_of_their_mean_size": 9.3}, "ωB97M-V against r²SCAN+rVV10": {"on_each_member's_sign": {"agree": 2, "disagree": 0}, "on_each_pair's_order": {"agree": 1, "disagree": 0}, "mean_difference": -0.035, "mean_absolute_difference_as_percent_of_the_mean_size": 4.2, "mean_absolute_difference_in_changes_between_members_as_percent_of_their_mean_size": 7.0}, "CCSD(T) on a cluster against r²SCAN+rVV10": {"on_each_member's_sign": {"agree": 2, "disagree": 0}, "on_each_pair's_order": {"agree": 1, "disagree": 0}, "mean_difference": 0.045, "mean_absolute_difference_as_percent_of_the_mean_size": 5.5, "mean_absolute_difference_in_changes_between_members_as_percent_of_their_mean_size": 16.3}, "RPBE against r²SCAN+rVV10": {"on_each_member's_sign": {"agree": 1, "disagree": 1}, "on_each_pair's_order": {"agree": 1, "disagree": 0}, "mean_difference": 0.72, "mean_absolute_difference_as_percent_of_the_mean_size": 87.3, "mean_absolute_difference_in_changes_between_members_as_percent_of_their_mean_size": 14.0}}}]}